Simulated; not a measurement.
{"formula": "K4Au6S5", "space_group": "P-62c", "property": "effective masses", "method": {"name": "r²SCAN+rVV10 without spin–orbit coupling or phonons, as the bare bands' conductivity masses, averaged over each edge's carriers at 300 K", "program": "The DFT code and BoltzTraP2 26.3.1", "known_error": "We have no test on bands as narrow as its holes', whose masses depend strongly on the functional, and whose real carriers often hop as small polarons, while in our tests the electrons' masses of 12 semiconductors were 8% off HSE06's."}, "notes": ["A carrier's mass is the harmonic mean over directions.", "The distance to the next band is the least at one k-point, among the states within 0.1 eV of the edge.", "Spin–orbit coupling on its heavy atoms can change the masses markedly.", "Spin–orbit coupling splits a degenerate valence top, and can make the holes' density-of-states mass lighter.", "The remaining notes are on the crystal's structure and ground state.", "The gap in r²SCAN+rVV10 is typically 20 to 30% too narrow, by our tests.", "With spin–orbit coupling a gap in r²SCAN+rVV10 is usually too narrow, so it needn't be nearer the real one than the gap without."], "caution": "The crystal's structure or ground state is in some doubt; see the notes after the results.", "values": {"electron_mass_mₑ": 0.32, "electron_masses_by_direction_mₑ": {"in the ab plane": 0.46, "along c": 0.2}, "electron_density_of_states_mass_mₑ": 0.34, "effective_density_of_conduction_states_at_300_K_per_cm3": 4.9e+18, "conduction_bottom_at": "Γ", "distance_to_the_next_conduction_band_eV": 1.37, "hole_mass_mₑ": 3.7, "hole_masses_by_direction_mₑ": {"in the ab plane": 3.8, "along c": 3.6}, "hole_density_of_states_mass_mₑ": 6.3, "effective_density_of_valence_states_at_300_K_per_cm3": 4e+20, "valence_top_at": "Γ", "distance_to_the_next_valence_band_eV": 0.0}, "structure": {"cell": {"a": 9.542, "c": 9.824}, "sites": [["K", "2a", 0, 0, 0], ["K", "6h", 0.0653, 0.4188, 0.25], ["Au", "12i", 0.1636, 0.717, 0.584], ["S", "4f", "1/3", "2/3", 0.0526], ["S", "6h", 0.2538, 0.2261, 0.25]], "relaxed_in": "r²SCAN+rVV10", "starting_structure": "a measured one from the Crystallography Open Database"}, "ground_state": {"method": "r²SCAN+rVV10", "program": "dft", "energy_above_hull_meV_per_atom": 0, "magnetic_order": "none"}, "notes_on_the_results": {"notes": ["Two bands meet at the valence top, to within 5 meV.", "The remaining notes are on the crystal's structure and ground state.", "Learned potentials relaxed some other structures of this formula and put them higher, and DFT didn't calculate them, so one may still be lower.", "The ground state's band edges weren't searched for again with spin–orbit coupling, so its gap with that may be too wide."]}, "run_times": {"this_property": ["r²SCAN+rVV10 single point with band energies, 6 runs (30 atoms, 3×3×3 k-mesh): from 22 s (bands at 15 k-points) to 4.5 min (bands at 320 k-points) on 16 vCPUs (AMD EPYC), summing to 11 min.", "r²SCAN+rVV10 single point with band energies (30 atoms, 3×3×3 k-mesh, bands at 1 k-point): 31 s on 4 vCPUs (AMD EPYC).", "BoltzTraP2, band interpolation and Boltzmann transport (30 atoms, 9 bands, 164 irreducible k-points): 9 s on 4 vCPUs (AMD EPYC).", "Together these used 3.1 vCPU-hours."]}}